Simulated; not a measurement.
{"formula": "CoRh6Zn", "space_group": "C2/m", "property": "orbital make-up of the electronic states", "method": {"name": "r²SCAN, with Löwdin's projections of the states", "program": "our DFT code", "known_error": "In our tests on 61 crystals, our DFT code and VASP agreed within 0.05 eV on a centre and 1 point on a share nine times in ten, but another choice of orbitals often changes a share by 10 to 60% of itself, and typically moves a centre by 0.1 eV, or by 0.3 for an early metal's d and 0.7 for a metal's p."}, "notes": ["Our DFT code projects the states on free atoms' orbitals, made orthogonal by Löwdin's method, and our own script averages over energy, so counts and shares are approximate.", "A shell's centre is the mean energy of the middle 80% of its filled states, over all its element's atoms, and its marks are the means around their 10% and 90% points. Its count includes its share of the bonds, so a formally empty shell has one too.", "In our tests against measurement (in arXiv:1505.05245 and arXiv:2007.11150), r²SCAN put the d states of Zn and Cd 1.6 to 3.2 eV too high.", "Energies are from the Fermi level, and states are counted down to −12 eV, or −17 for Zn 3d. A shell may have gaps between its marks, so its centre is a mean and needn't be a level. Weight in a distant band can pull a mark far out, and the centre too.", "Densities of states are of both spins, and are converged to about 5%, except beside narrow peaks and in dips. Those at the Fermi level are averaged over about 0.1 eV, so beside a steep edge they take in its tail.", "The rest of the states lies in shells that aren't named, such as most elements' outer s, or in no orbital, as between the atoms. Most metals' empty p shells aren't projected on, so their neighbours' counts and shares take in part of that weight.", "The remaining notes are on the crystal's structure and ground state.", "r²SCAN puts the magnetic metals Cr, Fe and Co too low in energy beside many of their compounds, so one that has been made can seem unstable, most of all where that element is among its competing phases.", "r²SCAN can give a metal moments that are too large, or that the real one lacks, and can choose the wrong order."], "structure": {"cell": {"a": 8.397, "b": 3.778, "c": 7.571, "beta": 116.82}, "sites": [["Co", "2a", 0, 0, 0], ["Rh", "4i", 0.2483, 0, 0.3729], ["Rh", "4i", 0.252, 0, 0.8777], ["Rh", "4i", 0.5, 0, 0.7534], ["Zn", "2c", 0, 0, 0.5]], "relaxed_in": "r²SCAN", "starting_structure": "a calculated one from the Alexandria database"}, "values": {"filled_shells": {"Co 3d": {"electrons_per_atom": 7.6, "centre_eV": -2.82, "lower_mark_eV": -5.0, "upper_mark_eV": -0.6}, "Rh 4d": {"electrons_per_atom": 8.3, "centre_eV": -2.9, "lower_mark_eV": -5.2, "upper_mark_eV": -0.7}, "Zn 3d": {"electrons_per_atom": 10.0, "centre_eV": -7.16, "lower_mark_eV": -7.3, "upper_mark_eV": -6.1}}, "states_at_the_fermi_level_per_eV_per_atom": 0.81, "mean_states_per_eV_per_atom_in_ranges_from_the_fermi_level": {"−1.5 to 0 eV": 1.34, "−0.3 to 0 eV": 0.94, "0 to 0.3 eV": 0.8, "0 to 1.5 eV": 0.89}, "shares_at_the_fermi_level_percent": {"Rh 4d": 71, "Co 3d": 20, "the rest": 9}, "states_at_the_fermi_level_per_eV_per_atom_of_its_element": {"Co 3d": 1.28, "Rh 4d": 0.77, "Zn 3d": 0.02}}, "ground_state": {"method": "r²SCAN", "program": "our DFT code", "energy_above_hull_meV_per_atom": 26, "magnetic_order": "antiferromagnetic"}, "notes_on_the_results": {"notes": ["Within 1.5 eV of the Fermi level the density of states, per eV and atom and averaged over about 0.1 eV, is highest (1.74) at −1.00 eV. Within 1.5 eV of the Fermi level it is lowest (0.32) at the upper end of that range."]}, "run_times": {"this_property": ["Our DFT code, r²SCAN single point with density of states (16 atoms, 300 k-points, 1,805-point k-mesh for the density of states, spin-polarised): 2.0 min on 16 vCPUs (AMD EPYC)."]}}